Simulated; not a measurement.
{"material": "amorphous Zn₀.₆Hf₀.₄O₁.₄ on GaN", "family": "amorphous insulators on GaN and silicon carbide", "design": {"channel": "GaN", "host": "Zn", "guest": "Hf", "share": 0.4, "nitrogen": 0}, "what": "one periodic stack of amorphous Zn₀.₆Hf₀.₄O₁.₄ and GaN(0001), with two interfaces", "formula": "Ga120Hf20Zn30H18N120O79", "method": "Quenched from the melt with the learned potential PET-MAD, and partly relaxed in r²SCAN with the channel's inner planes held. The barriers use this stack's line-up, HSE06 edges for the channel, and dielectric-dependent PBE0 edges for the vibrating glass. The channel is two mirrored halves, whose backs are capped with hydrogen and face each other across a gap.", "check_against_measurements": {"summary": "Barriers for holes were compared with 18 photoemission values from three groups, mostly of simple oxides on GaN. A change of insulator within one group's values was 0.63 eV off, against 1.03 eV for predicting no change, but among the metal oxides alone it was hardly better than predicting no change. Barriers for electrons failed the same check (1.6 eV off, no better than no change), and oxynitrides, the interface's own dipole and the other properties are unchecked.", "properties": {"barrier for holes": {"bar": "missed, with an error in a change of 0.63 eV, where 0.5 was allowed and predicting no change gives 1.03", "least_change_taken_as_resolved": "0.65 eV"}}, "failed": {"barrier for electrons": "an error in a change of 1.63 eV, against a bar of 0.50 and 1.60 for predicting no change"}}, "known_limit": "Against 12 measured cases on GaN and SiC, ten of this method's conduction edges were within about 0.8 eV, as often high as low. MgO's was about 3 eV too low, and that of an oxide of Al and Ti 1.5 eV too high. So a change in the barrier for electrons between insulators was no better than predicting none.", "caveats": ["By our own rule, a cell is partly crystallised if its cations' strongest Bragg peak is over half a perfect crystal's. Glassy ones have 0.15 to 0.4 of it, and some lie between.", "The hybrid's gaps of these glasses can miss those of real films by about 2 eV either way. Silica's is 9.9 eV against a measured 8.9 (Afanas'ev and Stesmans, 2000), and MgO's barriers on GaN are 2.3 eV for holes and 0.1 for electrons, against a measured 1.2 and 2.8 (Supardan and colleagues, 2019)."], "against_photoemission": "This very pair wasn't compared. In the check's ZnO on GaN, the barrier for holes is 0.71 eV below one group's measured value. This design may miss by another amount.", "quench_ps": 13.8, "partly_crystallised": false, "strongest_bragg_peak_of_the_cations": 0.394, "barriers_ev": {"electrons": 0.707, "holes": 0.754}, "r2scan_gap_at_one_k_point_ev": 2.093, "largest_force_left_ev_angstrom": 0.104, "structure_from_learned_potential": {"lattice_angstrom": [[9.567, 5.524, 0.0], [-9.567, 5.524, 0.0], [0.0, 0.0, 46.403]], "sites_fractional": [["Ga", 0.9965, 0.4994, 0.605], ["Ga", 0.1662, 0.8329, 0.6037], ["Ga", 0.998, 0.0009, 0.6044], ["Ga", 0.1651, 0.3308, 0.6053], ["Ga", 0.3327, 0.6659, 0.6043], ["Ga", 0.3295, 0.1637, 0.6033], ["Ga", 0.498, 0.5021, 0.603], ["Ga", 0.6635, 0.8327, 0.6043], ["Ga", 0.4993, 0.0002, 0.6041], ["Ga", 0.6666, 0.3348, 0.6044], ["Ga", 0.8329, 0.6671, 0.6047], ["Ga", 0.8334, 0.1688, 0.6047], ["N", 0.1645, 0.6647, 0.5912], ["N", 0.3322, 0.9983, 0.5902], ["N", 0.1639, 0.1656, 0.5901], ["N", 0.329, 0.4977, 0.5906], ["N", 0.4985, 0.8335, 0.5902], ["N", 0.4986, 0.3334, 0.5911], ["N", 0.6669, 0.6678, 0.5906], ["N", 0.8308, 0.0008, 0.5911], ["N", 0.6668, 0.168, 0.591], ["N", 0.8316, 0.5007, 0.5904], ["N", 0.9996, 0.8343, 0.591], ["N", 0.0002, 0.3345, 0.5915], ["Ga", 0.1664, 0.6662, 0.5489], ["Ga", 0.3333, 0.9996, 0.5484], ["Ga", 0.1661, 0.1667, 0.5485], ["Ga", 0.3322, 0.4994, 0.5486], ["Ga", 0.4999, 0.8334, 0.5486], ["Ga", 0.5001, 0.3333, 0.5487], ["Ga", 0.6672, 0.6671, 0.5486], ["Ga", 0.833, 0.0002, 0.5489], ["Ga", 0.6669, 0.1669, 0.5488], ["Ga", 0.8332, 0.5002, 0.5487], ["Ga", 0.9999, 0.8336, 0.5488], ["Ga", 0.0003, 0.3336, 0.5491], ["N", 0.0, 0.5, 0.5349], ["N", 0.1667, 0.8333, 0.5349], ["N", 0.0, 0.0, 0.5349], ["N", 0.1667, 0.3333, 0.5349], ["N", 0.3333, 0.6667, 0.5349], ["N", 0.3333, 0.1667, 0.5349], ["N", 0.5, 0.5, 0.5349], ["N", 0.6667, 0.8333, 0.5349], ["N", 0.5, 0.0, 0.5349], ["N", 0.6667, 0.3333, 0.5349], ["N", 0.8333, 0.6667, 0.5349], ["N", 0.8333, 0.1667, 0.5349], ["Ga", 0.0, 0.5, 0.4927], ["Ga", 0.1667, 0.8333, 0.4927], ["Ga", 0.0, 0.0, 0.4927], ["Ga", 0.1667, 0.3333, 0.4927], ["Ga", 0.3333, 0.6667, 0.4927], ["Ga", 0.3333, 0.1667, 0.4927], ["Ga", 0.5, 0.5, 0.4927], ["Ga", 0.6667, 0.8333, 0.4927], ["Ga", 0.5, 0.0, 0.4927], ["Ga", 0.6667, 0.3333, 0.4927], ["Ga", 0.8333, 0.6667, 0.4927], ["Ga", 0.8333, 0.1667, 0.4927], ["N", 0.1667, 0.6667, 0.4789], ["N", 0.3333, 1.0, 0.4789], ["N", 0.1667, 0.1667, 0.4789], ["N", 0.3333, 0.5, 0.4789], ["N", 0.5, 0.8333, 0.4789], ["N", 0.5, 0.3333, 0.4789], ["N", 0.6667, 0.6667, 0.4789], ["N", 0.8333, 1.0, 0.4789], ["N", 0.6667, 0.1667, 0.4789], ["N", 0.8333, 0.5, 0.4789], ["N", 0.0, 0.8333, 0.4789], ["N", 1.0, 0.3333, 0.4789], ["Ga", 0.1667, 0.6667, 0.4367], ["Ga", 0.3333, 1.0, 0.4367], ["Ga", 0.1667, 0.1667, 0.4367], ["Ga", 0.3333, 0.5, 0.4367], ["Ga", 0.5, 0.8333, 0.4367], ["Ga", 0.5, 0.3333, 0.4367], ["Ga", 0.6667, 0.6667, 0.4367], ["Ga", 0.8333, 1.0, 0.4367], ["Ga", 0.6667, 0.1667, 0.4367], ["Ga", 0.8333, 0.5, 0.4367], ["Ga", 0.0, 0.8333, 0.4367], ["Ga", 1.0, 0.3333, 0.4367], ["N", 0.0, 0.5, 0.423], ["N", 0.1667, 0.8333, 0.423], ["N", 0.0, 0.0, 0.423], ["N", 0.1667, 0.3333, 0.423], ["N", 0.3333, 0.6667, 0.423], ["N", 0.3333, 0.1667, 0.423], ["N", 0.5, 0.5, 0.423], ["N", 0.6667, 0.8333, 0.423], ["N", 0.5, 0.0, 0.423], ["N", 0.6667, 0.3333, 0.423], ["N", 0.8333, 0.6667, 0.423], ["N", 0.8333, 0.1667, 0.423], ["Ga", 0.0, 0.5, 0.3808], ["Ga", 0.1667, 0.8333, 0.3808], ["Ga", 0.0, 0.0, 0.3808], ["Ga", 0.1667, 0.3333, 0.3808], ["Ga", 0.3333, 0.6667, 0.3808], ["Ga", 0.3333, 0.1667, 0.3808], ["Ga", 0.5, 0.5, 0.3808], ["Ga", 0.6667, 0.8333, 0.3808], ["Ga", 0.5, 0.0, 0.3808], ["Ga", 0.6667, 0.3333, 0.3808], ["Ga", 0.8333, 0.6667, 0.3808], ["Ga", 0.8333, 0.1667, 0.3808], ["N", 0.1667, 0.6667, 0.367], ["N", 0.3333, 1.0, 0.367], ["N", 0.1667, 0.1667, 0.367], ["N", 0.3333, 0.5, 0.367], ["N", 0.5, 0.8333, 0.367], ["N", 0.5, 0.3333, 0.367], ["N", 0.6667, 0.6667, 0.367], ["N", 0.8333, 1.0, 0.367], ["N", 0.6667, 0.1667, 0.367], ["N", 0.8333, 0.5, 0.367], ["N", 0.0, 0.8333, 0.367], ["N", 1.0, 0.3333, 0.367], ["H", 0.3333, 1.0, 0.345], ["H", 0.1667, 0.1667, 0.345], ["H", 0.3333, 0.5, 0.345], ["H", 0.5, 0.8333, 0.345], ["H", 0.6667, 0.6667, 0.345], ["H", 0.6667, 0.1667, 0.345], ["H", 0.8333, 0.5, 0.345], ["H", 0.0, 0.8333, 0.345], ["H", 1.0, 0.3333, 0.345], ["Ga", 0.0024, 0.4991, 0.9998], ["Ga", 0.1671, 0.8268, 0.0007], ["Ga", 0.0045, 0.9999, 0.0015], ["Ga", 0.1702, 0.3363, 0.0003], ["Ga", 0.3309, 0.6618, 0.9965], ["Ga", 0.3378, 0.1684, 0.0014], ["Ga", 0.5023, 0.4952, 0.9993], ["Ga", 0.6662, 0.8299, 0.9978], ["Ga", 0.4976, 0.9978, 0.0077], ["Ga", 0.6708, 0.3335, 0.9988], ["Ga", 0.8336, 0.6645, 0.999], ["Ga", 0.8389, 0.1651, 0.0014], ["N", 0.1704, 0.6631, 0.0141], ["N", 0.3319, 0.9982, 0.0153], ["N", 0.17, 0.1679, 0.0143], ["N", 0.3391, 0.5024, 0.0133], ["N", 0.4993, 0.8301, 0.0124], ["N", 0.5056, 0.3322, 0.0143], ["N", 0.667, 0.665, 0.013], ["N", 0.8332, 0.9947, 0.0137], ["N", 0.6683, 0.1649, 0.0135], ["N", 0.8338, 0.4991, 0.0137], ["N", 0.0004, 0.8301, 0.0137], ["N", 0.0013, 0.3333, 0.0146], ["Ga", 0.1676, 0.6658, 0.0557], ["Ga", 0.3314, 0.9998, 0.0573], ["Ga", 0.167, 0.1673, 0.0561], ["Ga", 0.3344, 0.5007, 0.0553], ["Ga", 0.4996, 0.83, 0.0559], ["Ga", 0.5013, 0.3339, 0.056], ["Ga", 0.6669, 0.6661, 0.0552], ["Ga", 0.8329, 0.9985, 0.0558], ["Ga", 0.6686, 0.1688, 0.0566], ["Ga", 0.8337, 0.5004, 0.0556], ["Ga", 0.9995, 0.8322, 0.0558], ["Ga", 0.0009, 0.3343, 0.0561], ["N", 0.0, 0.5, 0.0698], ["N", 0.1667, 0.8333, 0.0698], ["N", 0.0, 0.0, 0.0698], ["N", 0.1667, 0.3333, 0.0698], ["N", 0.3333, 0.6667, 0.0698], ["N", 0.3333, 0.1667, 0.0698], ["N", 0.5, 0.5, 0.0698], ["N", 0.6667, 0.8333, 0.0698], ["N", 0.5, 0.0, 0.0698], ["N", 0.6667, 0.3333, 0.0698], ["N", 0.8333, 0.6667, 0.0698], ["N", 0.8333, 0.1667, 0.0698], ["Ga", 0.0, 0.5, 0.1119], ["Ga", 0.1667, 0.8333, 0.1119], ["Ga", 0.0, 0.0, 0.1119], ["Ga", 0.1667, 0.3333, 0.1119], ["Ga", 0.3333, 0.6667, 0.1119], ["Ga", 0.3333, 0.1667, 0.1119], ["Ga", 0.5, 0.5, 0.1119], ["Ga", 0.6667, 0.8333, 0.1119], ["Ga", 0.5, 0.0, 0.1119], ["Ga", 0.6667, 0.3333, 0.1119], ["Ga", 0.8333, 0.6667, 0.1119], ["Ga", 0.8333, 0.1667, 0.1119], ["N", 0.1667, 0.6667, 0.1257], ["N", 0.3333, 1.0, 0.1257], ["N", 0.1667, 0.1667, 0.1257], ["N", 0.3333, 0.5, 0.1257], ["N", 0.5, 0.8333, 0.1257], ["N", 0.5, 0.3333, 0.1257], ["N", 0.6667, 0.6667, 0.1257], ["N", 0.8333, 1.0, 0.1257], ["N", 0.6667, 0.1667, 0.1257], ["N", 0.8333, 0.5, 0.1257], ["N", 0.0, 0.8333, 0.1257], ["N", 1.0, 0.3333, 0.1257], ["Ga", 0.1667, 0.6667, 0.1679], ["Ga", 0.3333, 1.0, 0.1679], ["Ga", 0.1667, 0.1667, 0.1679], ["Ga", 0.3333, 0.5, 0.1679], ["Ga", 0.5, 0.8333, 0.1679], ["Ga", 0.5, 0.3333, 0.1679], ["Ga", 0.6667, 0.6667, 0.1679], ["Ga", 0.8333, 1.0, 0.1679], ["Ga", 0.6667, 0.1667, 0.1679], ["Ga", 0.8333, 0.5, 0.1679], ["Ga", 0.0, 0.8333, 0.1679], ["Ga", 1.0, 0.3333, 0.1679], ["N", 0.0, 0.5, 0.1817], ["N", 0.1667, 0.8333, 0.1817], ["N", 0.0, 0.0, 0.1817], ["N", 0.1667, 0.3333, 0.1817], ["N", 0.3333, 0.6667, 0.1817], ["N", 0.3333, 0.1667, 0.1817], ["N", 0.5, 0.5, 0.1817], ["N", 0.6667, 0.8333, 0.1817], ["N", 0.5, 0.0, 0.1817], ["N", 0.6667, 0.3333, 0.1817], ["N", 0.8333, 0.6667, 0.1817], ["N", 0.8333, 0.1667, 0.1817], ["Ga", 0.0, 0.5, 0.2239], ["Ga", 0.1667, 0.8333, 0.2239], ["Ga", 0.0, 0.0, 0.2239], ["Ga", 0.1667, 0.3333, 0.2239], ["Ga", 0.3333, 0.6667, 0.2239], ["Ga", 0.3333, 0.1667, 0.2239], ["Ga", 0.5, 0.5, 0.2239], ["Ga", 0.6667, 0.8333, 0.2239], ["Ga", 0.5, 0.0, 0.2239], ["Ga", 0.6667, 0.3333, 0.2239], ["Ga", 0.8333, 0.6667, 0.2239], ["Ga", 0.8333, 0.1667, 0.2239], ["N", 0.1667, 0.6667, 0.2377], ["N", 0.3333, 1.0, 0.2377], ["N", 0.1667, 0.1667, 0.2377], ["N", 0.3333, 0.5, 0.2377], ["N", 0.5, 0.8333, 0.2377], ["N", 0.5, 0.3333, 0.2377], ["N", 0.6667, 0.6667, 0.2377], ["N", 0.8333, 1.0, 0.2377], ["N", 0.6667, 0.1667, 0.2377], ["N", 0.8333, 0.5, 0.2377], ["N", 0.0, 0.8333, 0.2377], ["N", 1.0, 0.3333, 0.2377], ["H", 0.3333, 1.0, 0.2597], ["H", 0.1667, 0.1667, 0.2597], ["H", 0.3333, 0.5, 0.2597], ["H", 0.5, 0.8333, 0.2597], ["H", 0.6667, 0.6667, 0.2597], ["H", 0.6667, 0.1667, 0.2597], ["H", 0.8333, 0.5, 0.2597], ["H", 0.0, 0.8333, 0.2597], ["H", 1.0, 0.3333, 0.2597], ["O", 0.3707, 0.8373, 0.9079], ["Zn", 0.4909, 0.1693, 0.6639], ["Hf", 0.491, 0.6657, 0.6715], ["O", 0.3519, 0.6775, 0.6436], ["Hf", 0.7344, 0.6857, 0.7785], ["Hf", 0.3964, 0.0124, 0.8896], ["O", 0.3578, 0.0344, 0.6963], ["O", 0.2837, 0.6566, 0.7494], ["O", 0.5215, 0.042, 0.8523], ["Hf", 0.8668, 0.5274, 0.9338], ["Zn", 0.8476, 0.8624, 0.9442], ["O", 0.9972, 0.3348, 0.6915], ["O", 0.0171, 0.0074, 0.9612], ["O", 0.5013, 0.0033, 0.6439], ["O", 0.7219, 0.0265, 0.9092], ["O", 0.9042, 0.8542, 0.8024], ["O", 0.0949, 0.3774, 0.7473], ["Zn", 0.6708, 0.0013, 0.6631], ["O", 0.3549, 0.1604, 0.9625], ["Zn", 0.6391, 0.6183, 0.9342], ["Hf", 0.839, 0.9843, 0.8822], ["O", 0.6938, 0.0308, 0.808], ["Zn", 0.7797, 0.9462, 0.7299], ["Hf", 0.0062, 0.1675, 0.6727], ["O", 0.6597, 0.816, 0.958], ["O", 0.5349, 0.5936, 0.7906], ["O", 0.8275, 0.9952, 0.6895], ["Zn", 0.3522, 0.1021, 0.7736], ["Zn", 0.5668, 0.6515, 0.8722], ["O", 0.0172, 0.739, 0.8459], ["Zn", 0.1558, 0.252, 0.7617], ["O", 0.0837, 0.1129, 0.8104], ["O", 0.3316, 0.6588, 0.9564], ["O", 0.2032, 0.982, 0.9065], ["Hf", 0.2107, 0.1638, 0.8865], ["O", 0.666, 0.0268, 0.7403], ["Zn", 0.3379, 0.3346, 0.6608], ["O", 0.167, 0.3517, 0.9616], ["O", 0.5249, 0.1185, 0.924], ["O", 0.8215, 0.6627, 0.9584], ["Hf", 0.8274, 0.3348, 0.6727], ["O", 0.841, 0.1789, 0.6456], ["Zn", 0.6606, 0.3904, 0.7834], ["Zn", 0.9901, 0.4111, 0.7748], ["Hf", 0.4873, 0.2945, 0.9317], ["O", 0.069, 0.6088, 0.7919], ["O", 0.0127, 0.9807, 0.8636], ["Hf", 0.5084, 0.0019, 0.7156], ["O", 0.4958, 0.6282, 0.9112], ["O", 0.492, 0.5132, 0.643], ["O", 0.1482, 0.656, 0.694], ["O", 0.2453, 0.1466, 0.7481], ["O", 0.9422, 0.2296, 0.7984], ["O", 0.3142, 0.3038, 0.9184], ["O", 0.4997, 0.4658, 0.9598], ["Zn", 0.3366, 0.8324, 0.6615], ["Zn", 0.4247, 0.115, 0.8293], ["O", 0.8357, 0.8175, 0.9041], ["Zn", 0.0305, 0.1883, 0.9437], ["O", 0.2312, 0.3042, 0.8578], ["O", 0.4872, 0.8396, 0.6918], ["O", 0.0244, 0.4296, 0.8397], ["Hf", 0.7842, 0.2193, 0.8259], ["Hf", 0.237, 0.7871, 0.7741], ["O", 0.021, 0.6648, 0.9098], ["O", 0.838, 0.6688, 0.6447], ["O", 0.6576, 0.1644, 0.6909], ["Hf", 0.9292, 0.5563, 0.8252], ["Zn", 0.1852, 0.9986, 0.9475], ["O", 0.6834, 0.5145, 0.7529], ["Zn", 0.3425, 0.2012, 0.7119], ["Hf", 0.8776, 0.0176, 0.791], ["O", 0.6694, 0.3355, 0.6447], ["Zn", 0.6464, 0.4923, 0.6644], ["O", 0.7703, 0.3747, 0.8514], ["Hf", 0.0038, 0.6686, 0.6706], ["Hf", 0.0866, 0.9355, 0.8278], ["O", 0.6596, 0.8439, 0.8588], ["Hf", 0.05, 0.9404, 0.7295], ["Zn", 0.1628, 0.9992, 0.6639], ["O", 0.2666, 0.0446, 0.8547], ["O", 0.8461, 0.1607, 0.9621], ["Zn", 0.5414, 0.8847, 0.8349], ["O", 0.9714, 0.0593, 0.7524], ["O", 0.6618, 0.6607, 0.6886], ["O", 0.9916, 0.0035, 0.6443], ["O", 0.1268, 0.837, 0.748], ["O", 0.8502, 0.7888, 0.7382], ["O", 0.8341, 0.5068, 0.6926], ["O", 0.3208, 0.1536, 0.6428], ["Zn", 0.496, 0.7882, 0.9294], ["O", 0.7056, 0.8552, 0.7715], ["O", 0.8572, 0.3502, 0.9117], ["Zn", 0.3346, 0.4758, 0.939], ["O", 0.4106, 0.7926, 0.8006], ["O", 0.4772, 0.3312, 0.6864], ["O", 0.7768, 0.5732, 0.8077], ["O", 0.9701, 0.4968, 0.6447], ["O", 0.4475, 0.2271, 0.8881], ["O", 0.024, 0.1328, 0.9052], ["Zn", 0.453, 0.431, 0.816], ["Zn", 0.9314, 0.3589, 0.8759], ["O", 0.9974, 0.523, 0.9615], ["O", 0.2448, 0.9442, 0.8018], ["Zn", 0.3734, 0.608, 0.7823], ["O", 0.6702, 0.4687, 0.9127], ["O", 0.8116, 0.3583, 0.7939], ["O", 0.8867, 0.1668, 0.8556], ["O", 0.4778, 0.2596, 0.8005], ["O", 0.2589, 0.4049, 0.7976], ["O", 0.6561, 0.8283, 0.6444], ["Zn", 0.6201, 0.3974, 0.8713], ["Hf", 0.182, 0.5195, 0.7152], ["O", 0.188, 0.8403, 0.9622], ["Zn", 0.2022, 0.7199, 0.9343], ["Zn", 0.5661, 0.9249, 0.7748], ["Zn", 0.7526, 0.6024, 0.7174], ["O", 0.3367, 0.5166, 0.6959], ["O", 0.4143, 0.9775, 0.7556], ["Zn", 0.0088, 0.8131, 0.8897], ["Zn", 0.8254, 0.8297, 0.6661], ["Hf", 0.7264, 0.1769, 0.9323], ["O", 0.5464, 0.4965, 0.8517], ["Hf", 0.1128, 0.3019, 0.8272], ["O", 0.1614, 0.3045, 0.645], ["O", 0.1661, 0.8257, 0.6445], ["O", 0.0095, 0.8393, 0.6901], ["O", 0.6841, 0.3271, 0.9587], ["O", 0.1324, 0.121, 0.6964]]}, "structure_after_r2scan": {"lattice_angstrom": [[9.567, 5.524, 0.0], [-9.567, 5.524, 0.0], [0.0, 0.0, 46.403]], "sites_fractional": [["Ga", 0.9968, 0.5003, 0.6051], ["Ga", 0.1665, 0.8337, 0.6037], ["Ga", 0.9983, 0.0018, 0.6045], ["Ga", 0.1653, 0.3315, 0.6051], ["Ga", 0.3333, 0.6666, 0.6045], ["Ga", 0.3296, 0.1643, 0.6034], ["Ga", 0.4983, 0.5031, 0.6033], ["Ga", 0.6635, 0.8334, 0.6046], ["Ga", 0.4992, 0.0003, 0.6045], ["Ga", 0.6667, 0.3355, 0.6045], ["Ga", 0.833, 0.6677, 0.6047], ["Ga", 0.8333, 0.1692, 0.6047], ["N", 0.1651, 0.6654, 0.5913], ["N", 0.3328, 0.9991, 0.5903], ["N", 0.1644, 0.1663, 0.59], ["N", 0.3296, 0.4987, 0.5906], ["N", 0.4988, 0.8341, 0.5903], ["N", 0.4987, 0.3344, 0.5911], ["N", 0.6671, 0.6687, 0.5907], ["N", 0.8308, 0.0013, 0.5912], ["N", 0.6667, 0.1684, 0.5911], ["N", 0.8319, 0.5013, 0.5904], ["N", 0.9998, 0.835, 0.591], ["N", 0.0003, 0.3352, 0.5915], ["Ga", 0.1665, 0.6662, 0.549], ["Ga", 0.3335, 0.9997, 0.5485], ["Ga", 0.1662, 0.1667, 0.5485], ["Ga", 0.3323, 0.4996, 0.5487], ["Ga", 0.5, 0.8336, 0.5487], ["Ga", 0.5001, 0.3335, 0.5488], ["Ga", 0.6672, 0.6673, 0.5487], ["Ga", 0.8329, 0.0002, 0.549], ["Ga", 0.6667, 0.1668, 0.5489], ["Ga", 0.8332, 0.5003, 0.5487], ["Ga", 0.9999, 0.8337, 0.5489], ["Ga", 0.0003, 0.3338, 0.5491], ["N", 0.0, 0.5, 0.5349], ["N", 0.1667, 0.8333, 0.5349], ["N", 0.0, 0.0, 0.5349], ["N", 0.1667, 0.3333, 0.5349], ["N", 0.3333, 0.6667, 0.5349], ["N", 0.3333, 0.1667, 0.5349], ["N", 0.5, 0.5, 0.5349], ["N", 0.6667, 0.8333, 0.5349], ["N", 0.5, 0.0, 0.5349], ["N", 0.6667, 0.3333, 0.5349], ["N", 0.8333, 0.6667, 0.5349], ["N", 0.8333, 0.1667, 0.5349], ["Ga", 0.0, 0.5, 0.4927], ["Ga", 0.1667, 0.8333, 0.4927], ["Ga", 0.0, 0.0, 0.4927], ["Ga", 0.1667, 0.3333, 0.4927], ["Ga", 0.3333, 0.6667, 0.4927], ["Ga", 0.3333, 0.1667, 0.4927], ["Ga", 0.5, 0.5, 0.4927], ["Ga", 0.6667, 0.8333, 0.4927], ["Ga", 0.5, 0.0, 0.4927], ["Ga", 0.6667, 0.3333, 0.4927], ["Ga", 0.8333, 0.6667, 0.4927], ["Ga", 0.8333, 0.1667, 0.4927], ["N", 0.1667, 0.6667, 0.4789], ["N", 0.3333, 1.0, 0.4789], ["N", 0.1667, 0.1667, 0.4789], ["N", 0.3333, 0.5, 0.4789], ["N", 0.5, 0.8333, 0.4789], ["N", 0.5, 0.3333, 0.4789], ["N", 0.6667, 0.6667, 0.4789], ["N", 0.8333, 1.0, 0.4789], ["N", 0.6667, 0.1667, 0.4789], ["N", 0.8333, 0.5, 0.4789], ["N", 0.0, 0.8333, 0.4789], ["N", 1.0, 0.3333, 0.4789], ["Ga", 0.1667, 0.6667, 0.4367], ["Ga", 0.3333, 1.0, 0.4367], ["Ga", 0.1667, 0.1667, 0.4367], ["Ga", 0.3333, 0.5, 0.4367], ["Ga", 0.5, 0.8333, 0.4367], ["Ga", 0.5, 0.3333, 0.4367], ["Ga", 0.6667, 0.6667, 0.4367], ["Ga", 0.8333, 1.0, 0.4367], ["Ga", 0.6667, 0.1667, 0.4367], ["Ga", 0.8333, 0.5, 0.4367], ["Ga", 0.0, 0.8333, 0.4367], ["Ga", 1.0, 0.3333, 0.4367], ["N", 0.0, 0.5, 0.423], ["N", 0.1667, 0.8333, 0.423], ["N", 0.0, 0.0, 0.423], ["N", 0.1667, 0.3333, 0.423], ["N", 0.3333, 0.6667, 0.423], ["N", 0.3333, 0.1667, 0.423], ["N", 0.5, 0.5, 0.423], ["N", 0.6667, 0.8333, 0.423], ["N", 0.5, 0.0, 0.423], ["N", 0.6667, 0.3333, 0.423], ["N", 0.8333, 0.6667, 0.423], ["N", 0.8333, 0.1667, 0.423], ["Ga", 0.0, 0.5, 0.3808], ["Ga", 0.1667, 0.8333, 0.3808], ["Ga", 0.0, 0.0, 0.3808], ["Ga", 0.1667, 0.3333, 0.3808], ["Ga", 0.3333, 0.6667, 0.3808], ["Ga", 0.3333, 0.1667, 0.3808], ["Ga", 0.5, 0.5, 0.3808], ["Ga", 0.6667, 0.8333, 0.3808], ["Ga", 0.5, 0.0, 0.3808], ["Ga", 0.6667, 0.3333, 0.3808], ["Ga", 0.8333, 0.6667, 0.3808], ["Ga", 0.8333, 0.1667, 0.3808], ["N", 0.1667, 0.6667, 0.367], ["N", 0.3333, 1.0, 0.367], ["N", 0.1667, 0.1667, 0.367], ["N", 0.3333, 0.5, 0.367], ["N", 0.5, 0.8333, 0.367], ["N", 0.5, 0.3333, 0.367], ["N", 0.6667, 0.6667, 0.367], ["N", 0.8333, 1.0, 0.367], ["N", 0.6667, 0.1667, 0.367], ["N", 0.8333, 0.5, 0.367], ["N", 0.0, 0.8333, 0.367], ["N", 1.0, 0.3333, 0.367], ["H", 0.3333, 1.0, 0.345], ["H", 0.1667, 0.1667, 0.345], ["H", 0.3333, 0.5, 0.345], ["H", 0.5, 0.8333, 0.345], ["H", 0.6667, 0.6667, 0.345], ["H", 0.6667, 0.1667, 0.345], ["H", 0.8333, 0.5, 0.345], ["H", 0.0, 0.8333, 0.345], ["H", 1.0, 0.3333, 0.345], ["Ga", 0.0009, 0.4988, 0.9999], ["Ga", 0.1663, 0.8269, 0.0005], ["Ga", 0.0044, 0.0013, 0.0015], ["Ga", 0.1699, 0.3382, 0.0001], ["Ga", 0.331, 0.664, 0.9959], ["Ga", 0.3379, 0.1694, 0.0015], ["Ga", 0.5023, 0.4965, 0.9989], ["Ga", 0.6657, 0.83, 0.998], ["Ga", 0.4975, 0.9986, 0.0073], ["Ga", 0.6701, 0.334, 0.9987], ["Ga", 0.8329, 0.6648, 0.9991], ["Ga", 0.8379, 0.1655, 0.0014], ["N", 0.1698, 0.6633, 0.0139], ["N", 0.3315, 0.9985, 0.0152], ["N", 0.1703, 0.1699, 0.0142], ["N", 0.3393, 0.5043, 0.0129], ["N", 0.499, 0.8308, 0.0125], ["N", 0.5056, 0.3337, 0.0142], ["N", 0.6666, 0.6654, 0.0131], ["N", 0.8328, 0.9956, 0.0138], ["N", 0.668, 0.1658, 0.0136], ["N", 0.833, 0.4995, 0.0138], ["N", 0.0001, 0.8309, 0.0137], ["N", 0.0006, 0.3334, 0.0146], ["Ga", 0.1675, 0.6657, 0.0555], ["Ga", 0.3313, 0.9997, 0.0571], ["Ga", 0.167, 0.1677, 0.056], ["Ga", 0.3346, 0.5011, 0.055], ["Ga", 0.4995, 0.8302, 0.0558], ["Ga", 0.5014, 0.3344, 0.0558], ["Ga", 0.6667, 0.6661, 0.0552], ["Ga", 0.8329, 0.9987, 0.0558], ["Ga", 0.6684, 0.1688, 0.0565], ["Ga", 0.8335, 0.5005, 0.0555], ["Ga", 0.9994, 0.8323, 0.0557], ["Ga", 0.0008, 0.3343, 0.0561], ["N", 0.0, 0.5, 0.0698], ["N", 0.1667, 0.8333, 0.0698], ["N", 0.0, 0.0, 0.0698], ["N", 0.1667, 0.3333, 0.0698], ["N", 0.3333, 0.6667, 0.0698], ["N", 0.3333, 0.1667, 0.0698], ["N", 0.5, 0.5, 0.0698], ["N", 0.6667, 0.8333, 0.0698], ["N", 0.5, 0.0, 0.0698], ["N", 0.6667, 0.3333, 0.0698], ["N", 0.8333, 0.6667, 0.0698], ["N", 0.8333, 0.1667, 0.0698], ["Ga", 0.0, 0.5, 0.1119], ["Ga", 0.1667, 0.8333, 0.1119], ["Ga", 0.0, 0.0, 0.1119], ["Ga", 0.1667, 0.3333, 0.1119], ["Ga", 0.3333, 0.6667, 0.1119], ["Ga", 0.3333, 0.1667, 0.1119], ["Ga", 0.5, 0.5, 0.1119], ["Ga", 0.6667, 0.8333, 0.1119], ["Ga", 0.5, 0.0, 0.1119], ["Ga", 0.6667, 0.3333, 0.1119], ["Ga", 0.8333, 0.6667, 0.1119], ["Ga", 0.8333, 0.1667, 0.1119], ["N", 0.1667, 0.6667, 0.1257], ["N", 0.3333, 1.0, 0.1257], ["N", 0.1667, 0.1667, 0.1257], ["N", 0.3333, 0.5, 0.1257], ["N", 0.5, 0.8333, 0.1257], ["N", 0.5, 0.3333, 0.1257], ["N", 0.6667, 0.6667, 0.1257], ["N", 0.8333, 1.0, 0.1257], ["N", 0.6667, 0.1667, 0.1257], ["N", 0.8333, 0.5, 0.1257], ["N", 0.0, 0.8333, 0.1257], ["N", 1.0, 0.3333, 0.1257], ["Ga", 0.1667, 0.6667, 0.1679], ["Ga", 0.3333, 1.0, 0.1679], ["Ga", 0.1667, 0.1667, 0.1679], ["Ga", 0.3333, 0.5, 0.1679], ["Ga", 0.5, 0.8333, 0.1679], ["Ga", 0.5, 0.3333, 0.1679], ["Ga", 0.6667, 0.6667, 0.1679], ["Ga", 0.8333, 1.0, 0.1679], ["Ga", 0.6667, 0.1667, 0.1679], ["Ga", 0.8333, 0.5, 0.1679], ["Ga", 0.0, 0.8333, 0.1679], ["Ga", 1.0, 0.3333, 0.1679], ["N", 0.0, 0.5, 0.1817], ["N", 0.1667, 0.8333, 0.1817], ["N", 0.0, 0.0, 0.1817], ["N", 0.1667, 0.3333, 0.1817], ["N", 0.3333, 0.6667, 0.1817], ["N", 0.3333, 0.1667, 0.1817], ["N", 0.5, 0.5, 0.1817], ["N", 0.6667, 0.8333, 0.1817], ["N", 0.5, 0.0, 0.1817], ["N", 0.6667, 0.3333, 0.1817], ["N", 0.8333, 0.6667, 0.1817], ["N", 0.8333, 0.1667, 0.1817], ["Ga", 0.0, 0.5, 0.2239], ["Ga", 0.1667, 0.8333, 0.2239], ["Ga", 0.0, 0.0, 0.2239], ["Ga", 0.1667, 0.3333, 0.2239], ["Ga", 0.3333, 0.6667, 0.2239], ["Ga", 0.3333, 0.1667, 0.2239], ["Ga", 0.5, 0.5, 0.2239], ["Ga", 0.6667, 0.8333, 0.2239], ["Ga", 0.5, 0.0, 0.2239], ["Ga", 0.6667, 0.3333, 0.2239], ["Ga", 0.8333, 0.6667, 0.2239], ["Ga", 0.8333, 0.1667, 0.2239], ["N", 0.1667, 0.6667, 0.2377], ["N", 0.3333, 1.0, 0.2377], ["N", 0.1667, 0.1667, 0.2377], ["N", 0.3333, 0.5, 0.2377], ["N", 0.5, 0.8333, 0.2377], ["N", 0.5, 0.3333, 0.2377], ["N", 0.6667, 0.6667, 0.2377], ["N", 0.8333, 1.0, 0.2377], ["N", 0.6667, 0.1667, 0.2377], ["N", 0.8333, 0.5, 0.2377], ["N", 0.0, 0.8333, 0.2377], ["N", 1.0, 0.3333, 0.2377], ["H", 0.3333, 1.0, 0.2597], ["H", 0.1667, 0.1667, 0.2597], ["H", 0.3333, 0.5, 0.2597], ["H", 0.5, 0.8333, 0.2597], ["H", 0.6667, 0.6667, 0.2597], ["H", 0.6667, 0.1667, 0.2597], ["H", 0.8333, 0.5, 0.2597], ["H", 0.0, 0.8333, 0.2597], ["H", 1.0, 0.3333, 0.2597], ["O", 0.37, 0.8435, 0.906], ["Zn", 0.4907, 0.171, 0.6643], ["Hf", 0.491, 0.6674, 0.6719], ["O", 0.3523, 0.6782, 0.6438], ["Hf", 0.7285, 0.6835, 0.7783], ["Hf", 0.3945, 0.0197, 0.8884], ["O", 0.3565, 0.0369, 0.6966], ["O", 0.2782, 0.6575, 0.7493], ["O", 0.5337, 0.0618, 0.8495], ["Hf", 0.8654, 0.529, 0.9338], ["Zn", 0.8498, 0.8656, 0.945], ["O", 0.9979, 0.3385, 0.6912], ["O", 0.0185, 0.012, 0.9614], ["O", 0.4996, 0.0031, 0.6443], ["O", 0.7064, 0.0151, 0.9108], ["O", 0.8949, 0.8512, 0.8027], ["O", 0.086, 0.3792, 0.7474], ["Zn", 0.669, 0.0028, 0.6637], ["O", 0.356, 0.1626, 0.9628], ["Zn", 0.6399, 0.6254, 0.9331], ["Hf", 0.8282, 0.9806, 0.8829], ["O", 0.685, 0.0197, 0.8078], ["Zn", 0.7756, 0.9471, 0.7299], ["Hf", 0.006, 0.1698, 0.6725], ["O", 0.6603, 0.8158, 0.9582], ["O", 0.5273, 0.5906, 0.7898], ["O", 0.828, 0.9985, 0.6896], ["Zn", 0.3444, 0.0972, 0.7723], ["Zn", 0.557, 0.6476, 0.8718], ["O", 0.0075, 0.7349, 0.8458], ["Zn", 0.1502, 0.2547, 0.7614], ["O", 0.0698, 0.1082, 0.8124], ["O", 0.3349, 0.6684, 0.9557], ["O", 0.2048, 0.9867, 0.9066], ["Hf", 0.2028, 0.1644, 0.887], ["O", 0.6659, 0.0332, 0.7406], ["Zn", 0.3378, 0.336, 0.6608], ["O", 0.1664, 0.3575, 0.9615], ["O", 0.5221, 0.1226, 0.9231], ["O", 0.8216, 0.6639, 0.9586], ["Hf", 0.8271, 0.3369, 0.6728], ["O", 0.8405, 0.1815, 0.6455], ["Zn", 0.6522, 0.3886, 0.7837], ["Zn", 0.9715, 0.3984, 0.7751], ["Hf", 0.4837, 0.2977, 0.9316], ["O", 0.0573, 0.6057, 0.7913], ["O", 0.0033, 0.9732, 0.8649], ["Hf", 0.5078, 0.0044, 0.7159], ["O", 0.4904, 0.6303, 0.911], ["O", 0.492, 0.515, 0.6432], ["O", 0.1508, 0.6602, 0.6934], ["O", 0.2407, 0.15, 0.7479], ["O", 0.9294, 0.2253, 0.7996], ["O", 0.306, 0.3022, 0.9191], ["O", 0.4997, 0.4696, 0.9593], ["Zn", 0.3342, 0.8301, 0.6626], ["Zn", 0.4105, 0.1099, 0.8274], ["O", 0.8235, 0.813, 0.9051], ["Zn", 0.0293, 0.1936, 0.9438], ["O", 0.2171, 0.3016, 0.8585], ["O", 0.4887, 0.8419, 0.6924], ["O", 0.0257, 0.4352, 0.8405], ["Hf", 0.7574, 0.2042, 0.8277], ["Hf", 0.2281, 0.783, 0.7747], ["O", 0.0202, 0.6683, 0.9101], ["O", 0.8371, 0.6702, 0.6447], ["O", 0.6573, 0.1676, 0.691], ["Hf", 0.9208, 0.5517, 0.8254], ["Zn", 0.1863, 0.0014, 0.9475], ["O", 0.6829, 0.5139, 0.7528], ["Zn", 0.3403, 0.2039, 0.7119], ["Hf", 0.8702, 0.016, 0.7909], ["O", 0.6697, 0.3383, 0.6447], ["Zn", 0.6466, 0.4944, 0.6645], ["O", 0.7651, 0.3756, 0.8522], ["Hf", 0.0041, 0.6715, 0.6704], ["Hf", 0.0758, 0.9318, 0.8282], ["O", 0.6502, 0.8419, 0.8593], ["Hf", 0.0474, 0.9427, 0.7294], ["Zn", 0.164, 0.001, 0.6641], ["O", 0.2607, 0.0433, 0.8547], ["O", 0.842, 0.162, 0.9621], ["Zn", 0.5334, 0.8788, 0.8341], ["O", 0.969, 0.0606, 0.7528], ["O", 0.6619, 0.663, 0.6887], ["O", 0.9921, 0.0058, 0.6442], ["O", 0.1265, 0.8421, 0.7481], ["O", 0.8503, 0.7893, 0.7383], ["O", 0.8368, 0.5097, 0.6928], ["O", 0.3214, 0.1553, 0.6429], ["Zn", 0.5031, 0.8003, 0.9274], ["O", 0.6996, 0.8529, 0.7701], ["O", 0.8535, 0.3489, 0.9118], ["Zn", 0.3342, 0.4826, 0.9386], ["O", 0.4006, 0.7882, 0.8008], ["O", 0.4772, 0.3336, 0.6866], ["O", 0.7691, 0.5706, 0.8079], ["O", 0.9702, 0.5, 0.6446], ["O", 0.4418, 0.2312, 0.8877], ["O", 0.0132, 0.1309, 0.9055], ["Zn", 0.4435, 0.4269, 0.8152], ["Zn", 0.9259, 0.3603, 0.8755], ["O", 0.9905, 0.5185, 0.9616], ["O", 0.2371, 0.9428, 0.8021], ["Zn", 0.3651, 0.6043, 0.7819], ["O", 0.6673, 0.4706, 0.9127], ["O", 0.7961, 0.3483, 0.7954], ["O", 0.8697, 0.1624, 0.8566], ["O", 0.4662, 0.2574, 0.7995], ["O", 0.25, 0.3999, 0.7973], ["O", 0.6565, 0.8307, 0.6446], ["Zn", 0.6151, 0.3996, 0.8709], ["Hf", 0.1784, 0.5199, 0.7151], ["O", 0.1837, 0.8399, 0.9621], ["Zn", 0.2069, 0.7288, 0.933], ["Zn", 0.5591, 0.9215, 0.7742], ["Zn", 0.7523, 0.6036, 0.7174], ["O", 0.3362, 0.5198, 0.6966], ["O", 0.4115, 0.9747, 0.7559], ["Zn", 0.0007, 0.8106, 0.8896], ["Zn", 0.8262, 0.8328, 0.6665], ["Hf", 0.7217, 0.1777, 0.9323], ["O", 0.5345, 0.4928, 0.8513], ["Hf", 0.1028, 0.3024, 0.8273], ["O", 0.1616, 0.3067, 0.6449], ["O", 0.1661, 0.8275, 0.6443], ["O", 0.0101, 0.8428, 0.6899], ["O", 0.6804, 0.3258, 0.9587], ["O", 0.1326, 0.1253, 0.6961]]}, "definitions": "The barrier for holes is the channel's valence edge less the insulator's, and that for electrons is the insulator's conduction edge less the channel's. By our own rule, the glass's valence edge passes over one filled level for every 20 anions, which in oxides usually puts it 0.2 to 0.7 eV under the highest, and with nitrogen can put it further. Its conduction edge passes over up to as many empty levels that are spread over fewer than ten atoms.", "run_times": ["r²SCAN and HSE06 on the channel's crystal (4 atoms): 11 s on 16 vCPUs (Intel Xeon).", "melt, quench and vibrations of the glass with PET-MAD, 6 runs (120 atoms): 1,424 to 3,411 s each on 4 vCPUs (AMD EPYC, Intel Xeon).", "r²SCAN relaxation of the glass in the DFT code, 6 runs (120 atoms): 256 to 557 s each on 16 vCPUs (AMD EPYC, Intel Xeon).", "levels of the glass in the DFT code, once with HSE06 and twice with dielectric-dependent PBE0, 6 runs (120 atoms): 662 to 1,218 s each on 16 vCPUs (AMD EPYC, Intel Xeon).", "melt and quench of the insulator on the channel with PET-MAD, 10 runs (297 atoms): 763 to 1,888 s each on 16 vCPUs (AMD EPYC, Intel Xeon).", "r²SCAN relaxation of the stack in the DFT code, 10 runs (387 atoms): 514 to 1,544 s each on 16 vCPUs (AMD EPYC, Intel Xeon)."]}